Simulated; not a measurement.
{"formula": "MgScInS4", "space_group": "Imma", "property": "Bader charges", "method": {"name": "r²SCAN, with Bader's analysis of the density", "program": "our DFT code", "known_error": "In our tests on over 100 crystals, our DFT code's and VASP's mean charges of an element differed by 0.01 e in the median, and by about 0.3 e at most, in perchlorates, where our DFT code's match a calculation with all the electrons."}, "notes": ["A Bader charge is not an oxidation state: in a salt it's usually smaller, and in an alloy it also counts how the atoms share the space.", "Our own script averages the atoms' charges, and gives any maximum of the density on a bond between two like atoms of a non-metal or metalloid to those atoms.", "The remaining notes are on the crystal's structure and ground state.", "The gap in r²SCAN is typically 20 to 30% too narrow, by our tests."], "structure": {"cell": {"a": 7.534, "b": 7.568, "c": 10.73}, "sites": [["Mg", "4c", 0.25, 0.25, 0.25], ["Sc", "4a", 0, 0, 0], ["In", "4e", 0, 0.25, 0.6333], ["S", "8h", 0, 0.0198, 0.2393], ["S", "8i", 0.2349, 0.25, 0.0064]], "relaxed_in": "r²SCAN", "starting_structure": "a calculated one from the Alexandria database"}, "values": {"mean_charges_e": {"Mg": 1.71, "Sc": 1.91, "In": 1.41, "S": -1.25}, "mean_basin_volumes_Å3": {"Mg": 5.6, "Sc": 10.1, "In": 19.0, "S": 29.6}}, "ground_state": {"method": "r²SCAN", "program": "our DFT code", "energy_above_hull_meV_per_atom": 9, "magnetic_order": "none"}, "run_times": {"this_property": ["Our DFT code, r²SCAN single point with Bader charges (14 atoms, 5×5×5 k-mesh): 21 s on 4 vCPUs (AMD EPYC)."]}}